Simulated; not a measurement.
{"formula": "Sr2MgSi2O7", "space_group": "P-42_1m", "property": "an insulator's gap by GW with its levels iterated, and r²SCAN's screening held", "method": {"name": "evGW₀, starting from the crystal as relaxed in r²SCAN", "program": "VASP 6.6.1; our DFT code", "as_run": ["evGW₀, by VASP on top of our DFT code's G₀W₀, on the structure that r²SCAN relaxed in our DFT code, without spin–orbit coupling or phonons. The levels in G are iterated, while the orbitals and the screening stay r²SCAN's."], "by_quantity": ["band gap, least direct gap: evGW₀"], "in_general": "The quasiparticle levels are put back into the Green's function until they reproduce themselves, while the orbitals and the screening stay r²SCAN's. That suits s and p semiconductors, and fails where r²SCAN's bands are poor. Spin–orbit coupling and phonons are left out. On nine simple solids it missed measured gaps, with phonons' effect removed, by 0.1 eV on average and 0.4 at worst. Our DFT code calculates the first step and VASP the further cycles. Our own scripts extrapolate the first step in plane waves and k-points, add the cycles' change, and interpolate onto denser bands.", "caveats": ["Those differ slightly, which adds to the error of any difference between the runs, and can by itself fail a check."]}, "notes": ["evGW₀, by VASP on top of our DFT code's G₀W₀, on the structure that r²SCAN relaxed in our DFT code, without spin–orbit coupling or phonons. The levels in G are iterated, while the orbitals and the screening stay r²SCAN's."], "structure": {"cell": {"a": 8.013, "c": 5.163}, "sites": [["Sr", "4e", 0.1653, 0.6653, 0.492], ["Mg", "2a", 0, 0, 0], ["Si", "4e", 0.3613, 0.8613, 0.0561], ["O", "2c", 0, 0.5, 0.8369], ["O", "4e", 0.3601, 0.8601, 0.7454], ["O", "8f", 0.0794, 0.1899, 0.8019]], "relaxed_in": "r²SCAN", "starting_structure": "a measured one from the Crystallography Open Database"}, "values": {"band_gap_by_evGW₀_in_eV": 8.08, "least_direct_gap_by_evGW₀_in_eV": 8.41}, "notes_on_the_results": {"notes": ["Band gap by evGW₀: 8.08 eV, indirect, from Z to Γ. The least direct gap is 8.41 eV, at Γ.", "Between the two edge states r²SCAN gives a gap of 5.26 eV, one step of GW from it gives 7.73 and evGW₀ gives 8.08.", "One step keeps only the share Z of the correction, 0.80 at the top and 0.87 at the bottom, and iterating the levels restores part of the rest.", "Convergence: the first step is our DFT code's, extrapolated in its k-mesh and basis, with a remainder that is fitted to higher cutoffs in small cells. What the cycles add to it is VASP's, on 4 k-points with the screening cut off at 100 eV. The numerical error is about ±0.12 eV, its largest part from the first step's extrapolations."], "on_the_method": {"caveats": ["The numerical error is about ±0.12 eV, its largest part from the first step's extrapolations."], "uncertainty_of_the_calculation": {"band gap": "0.12 eV"}}}, "run_times": {"this_calculation": ["Our DFT code, G₀W₀@r²SCAN quasiparticle energies with their ground state, 3 runs (24 atoms, 833 bands, 100 eV screening cutoff): from 12 s (2 k-points) to 83 s (16 k-points) on 4 vCPUs (AMD EPYC), summing to 2.3 min.", "Our DFT code, G₀W₀@r²SCAN quasiparticle energies with their ground state, 2 runs (24 atoms, 2 k-points): 92 s (890 bands, 105 eV screening cutoff) and 20 min (1,676 bands, 165 eV screening cutoff) on 4 vCPUs (AMD EPYC).", "Our DFT code, G₀W₀@r²SCAN quasiparticle energies with their ground state (24 atoms, 2 k-points, 3,236 bands, 260 eV screening cutoff): 21 min on 16 vCPUs (Intel Xeon).", "Our DFT code, r²SCAN single point with band energies, 2 runs (24 atoms, 24 k-points): 7 s (bands at 2 k-points) and 16 s (bands at 1 k-point) on 4 vCPUs."]}}